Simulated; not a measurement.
{"formula": "Tl3Er2SbS6", "space_group": "C2/m", "property": "relaxed structure and formation energy", "method": {"name": "r²SCAN+rVV10", "program": "our DFT code"}, "notes": ["A learned potential took the relaxation's first steps, and DFT finished it. No distortion of lower symmetry was looked for, except any that an order of spins or orbitals brings, so the crystal may be unstable against one.", "The values with spin–orbit coupling rest on a further run, with no atom moved. All the others leave it out. In our tests on six compounds, our DFT code and VASP differed by 0.01 eV per atom on average in the coupling's effect on the formation energy.", "The hull is built from a list of measured and predicted phases of these elements, in the same method. Most of those were relaxed by a learned potential and then loosely by DFT, which in a few left the potential's cell as it was.", "A label such as Tl1 counts that element's sites, in the structure's order.", "Our list of phases has no other structure of this formula, so none was compared.", "Er is calculated as trivalent, with its 4f electrons held in the core, so their moment and levels are left out. Its PAW file is pslibrary's, regenerated with an added f projector that was set by agreement with VASP.", "Holding 4f in the core leaves false steps in formation energy from one lanthanide to the next. The energy above the hull mostly cancels these steps. A frozen 4f shell overstates the lanthanides' contraction. In our r²SCAN tests against measured cells, insulators' volumes were typically 2% too large with Pr or Nd and 1 to 2% too small with Dy to Tm, against 0.5% too large with Y, La or Lu.", "Without spin–orbit coupling, a narrow gap in r²SCAN+rVV10 of a compound of Sb, Te, Hg or Tl can be too wide as well as too narrow.", "With spin–orbit coupling a gap in r²SCAN+rVV10 is usually too narrow, so it needn't be nearer the real one than the gap without.", "Its values with spin–orbit coupling are our DFT code's without it, plus the changes that VASP finds in r²SCAN, since our DFT code can't add it with our PAW files that hold 4f electrons in the core."], "structure": {"cell": {"a": 6.874, "b": 11.912, "c": 7.76, "beta": 107.18}, "sites": [["Tl", "2a", 0, 0, 0], ["Tl", "4g", 0, 0.3331, 0], ["Er", "4h", 0, 0.1666, 0.5], ["Sb", "2d", 0, 0.5, 0.5], ["S", "4i", 0.2297, 0, 0.6997], ["S", "8j", 0.2349, 0.3315, 0.6991]], "relaxed_in": "r²SCAN+rVV10", "before_relaxation": {"source": "a calculated one from the Alexandria database", "space_group": "C2/m", "cell": {"a": 6.963, "b": 12.06, "c": 7.831, "beta": 107.21}, "sites": [["Tl", "2a", 0, 0, 0], ["Tl", "4g", 0, 0.3332, 0], ["Er", "4h", 0, 0.1667, 0.5], ["Sb", "2d", 0, 0.5, 0.5], ["S", "4i", 0.2287, 0, 0.6975], ["S", "8j", 0.2341, 0.3315, 0.6972]]}}, "values": {"formation_energy_eV_per_atom": -1.289, "energy_above_hull_meV_per_atom": 11, "band_gap_eV": 1.07, "gap_is_direct": false, "least_direct_gap_eV": 1.46, "density_g_per_cm3": 6.9, "volume_Å3_per_atom": 25.29, "magnetic_order_without_4f_moments": "none", "formation_energy_with_spin_orbit_eV_per_atom": -1.253, "band_gap_with_spin_orbit_eV": 0.96, "least_direct_gap_with_spin_orbit_eV": 1.35, "dimensions_of_bonding": 3, "is_polar": false, "nearest_neighbours_Å": {"Er–S": 2.72, "Sb–S": 2.75, "Tl–S": 3.18}, "neighbours": {"Tl1": "6 S (2 at 3.18 and 4 at 3.21 Å) [TlS₆ octahedron, angles 76 to 104°]", "Tl2": "6 S (2 at 3.18 and 4 at 3.21 Å) [TlS₆ octahedron, angles 76 to 104°]", "Er": "6 S at 2.72 Å [ErS₆ octahedron, angles 86 to 93°]", "Sb": "6 S at 2.75 Å [SbS₆ octahedron, angles 86 to 94°]", "S1": "2 Er at 2.72 Å, 1 Sb at 2.75 Å and 3 Tl (1 at 3.18 and 2 at 3.21 Å)", "S2": "2 Er at 2.72 Å, 1 Sb at 2.75 Å and 3 Tl (1 at 3.18 and 2 at 3.21 Å)"}, "shortest_distances_of_other_pairs_Å": {"Tl–Tl": 3.97, "Er–Sb": 3.97, "Er–Er": 3.97}, "lowest_mixture_of_other_formulas": [{"formula": "TlErS2", "space_group": "R-3m", "share_of_atoms": 0.667, "formation_energy_eV_per_atom": -1.74, "structure_is_from": "the Materials Project"}, {"formula": "TlSbS2", "space_group": "P-1", "share_of_atoms": 0.333, "formation_energy_eV_per_atom": -0.419}], "energy_above_that_mixture_meV_per_atom": 11}, "notes_on_the_results": {"notes": ["Through its 6 S, each Tl shares edges with 6 Tl, 4 Er and 2 Sb, and corners with 4 Er and 2 Sb. Through its 6 S, Er shares edges with 6 Tl, 3 Er and 3 Sb, and corners with 6 Tl. Through its 6 S, Sb shares edges with 6 Tl and 6 Er, and corners with 6 Tl.", "The formation energy is relative to hcp Tl, hcp Er (taken without spin, though weak 5d moments would lower that metal by about 20 meV per atom in r²SCAN with 4f frozen), rhombohedral Sb and orthorhombic S₈.", "No moments survive from a start with parallel spins.", "The band gap is indirect, from the zone-boundary point k = (0, 0, 0.5) to the zone-boundary point k = (0, 1, 0). The least direct gap lies at the zone-boundary point k = (0, 1, 0). Here k is in the reciprocal axes of the conventional cell.", "In VASP's r²SCAN, the gap with spin–orbit coupling is 1.01 eV, against 1.13 eV without it. Its band edges weren't searched for again with spin–orbit coupling, so its gap with that may be too wide."], "on_the_method": {"known_error": "On compounds with a large volume per atom in our tests, it missed measured formation enthalpies by 0.06 eV per atom and volumes by 1.7% on average. Its competing phases and elements may have used any of our builds. Put on one zero, their energies agreed within 0.13 meV per atom in nine of ten, but about one magnetic run in fifty ended in another state."}}, "run_times": {"relaxation_and_ground_state": ["The learned potential PET-OMat, first guess at the structure, which DFT may not use (12 atoms): 10 s on 4 vCPUs (AMD EPYC).", "Our DFT code, r²SCAN+rVV10 single point (12 atoms, 40 k-points, spin-polarised): 29 s on 4 vCPUs (Intel Xeon).", "Our DFT code, r²SCAN+rVV10 relaxation, 2 runs (12 atoms): 10 s (40 k-points, 6 steps) and 14 s (160 k-points, 3 steps) on 16 vCPUs (Intel Xeon).", "Our DFT code, r²SCAN+rVV10 single point with band energies, 2 runs (12 atoms, 40 k-points): 8 s (bands at 29 k-points) and 9 s (bands at 76 k-points) on 16 vCPUs (Intel Xeon)."]}}